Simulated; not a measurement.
{"formula": "BiMgO2F", "space_group": "P2_1/m", "property": "Bader charges", "method": {"name": "r²SCAN, with Bader's analysis of the density", "program": "our DFT code", "known_error": "In our tests on over 100 crystals, our DFT code's and VASP's mean charges of an element differed by 0.01 e in the median, and by about 0.3 e at most, in perchlorates, where our DFT code's match a calculation with all the electrons."}, "notes": ["Sites are numbered by element in the order of the structure's list, and are given only where an element's atoms differ by 0.05 e or more.", "A Bader charge is not an oxidation state: in a salt it's usually smaller, and in an alloy it also counts how the atoms share the space.", "Our own script averages the atoms' charges, and gives any maximum of the density on a bond between two like atoms of a non-metal or metalloid to those atoms.", "The values leave out spin–orbit coupling.", "The remaining notes are on the crystal's structure and ground state.", "With spin–orbit coupling a gap in r²SCAN is usually too narrow, so it needn't be nearer the real one than the gap without."], "values": {"mean_charges_e": {"Bi": 1.91, "Mg": 1.76, "O": -1.4, "F": -0.88}, "charges_of_unlike_sites_e": {"O1": -1.32, "O2": -1.47}, "mean_basin_volumes_Å3": {"Bi": 21.2, "Mg": 5.0, "O": 15.2, "F": 17.1}}, "structure": {"cell": {"a": 5.001, "b": 3.94, "c": 7.48, "beta": 93.23}, "sites": [["Bi", "2e", 0.2401, 0.25, 0.1428], ["Mg", "2e", 0.1239, 0.25, 0.6303], ["O", "2e", 0.9758, 0.25, 0.8849], ["O", "2e", 1.0067, 0.25, 0.3667], ["F", "2e", 0.4993, 0.25, 0.6826]], "relaxed_in": "r²SCAN", "starting_structure": "a calculated one from the Open Quantum Materials Database"}, "ground_state": {"method": "r²SCAN", "program": "our DFT code", "energy_above_hull_meV_per_atom": 37, "magnetic_order": "none"}, "notes_on_the_results": {"notes": ["The remaining notes are on the crystal's structure and ground state.", "Without spin–orbit coupling, a wide gap in r²SCAN of an oxide of Bi is typically within about 10% of the measured edge of absorption."]}, "run_times": {"this_property": ["Our DFT code, r²SCAN single point with Bader charges (10 atoms, 280 k-points): 15 s on 4 vCPUs (AMD EPYC)."]}}